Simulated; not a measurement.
{"title": "SiH₂* → SiH* + H*, bridging neighbouring atoms of two dimers in one row (Si and Si) on Si(001)-2×1, with one P atom just under the site", "sort": "decomposition of an adsorbed fragment", "process": "epitaxy on Si from the vapour, or its doping, pretreatment or contamination", "equation": "SiH₂* → SiH* + H*", "surface": "Si(001)-2×1, with one P atom just under the site: rows of dimers, eight to a cell. It is clean but for the reacting site. The site is neighbouring atoms of two dimers in one row (Si and Si), which the group bridges. In the equation, * marks a group on the surface.", "series": [{"series": "decomposition of an adsorbed fragment, as a guest atom changes (reaction: SiH₂* → SiH* + H*; crystal: Si; face: (001)-2×1; cover of the other sites: none; bridging neighbouring atoms of two dimers in one row (Si and Si))", "what_changes": "a guest atom", "here": "with one P atom just under the site"}, {"series": "decomposition of an adsorbed fragment, as the site changes (reaction: SiH₂* → SiH* + H*; crystal: Si; face: (001)-2×1; cover of the other sites: none; a guest atom: with one P atom just under the site)", "what_changes": "the site", "here": "bridging neighbouring atoms of two dimers in one row (Si and Si)"}], "method": {"slab": "The slab has 7 atomic layers, and was built at the bulk's r²SCAN+rVV10 lattice constants. Its lowest two layers are held, as is the underside's ending of H. The top's reconstruction and cover were chosen, and weren't tested against others. For this record DFT relaxed all but the 64 held atoms of the slab's 147 (Si₁₁₂PH₃₄), in a periodic cell of 15.37 by 15.37 Å at 90° (2.36 nm²) that is 25 Å high.", "dft": "Plane-wave PAW DFT in our DFT code, with a cutoff of 510 eV (around which the plane waves fade out), the single k-point (0.25, 0.25), Gaussian smearing of 0.02 eV and a dipole correction. Structures were converged on r²SCAN+rVV10's own forces, to 0.03 eV/Å unless a doubt says otherwise, by our optimiser, in which a learned potential only chooses the next point. Each energy is then a single point with a search for lower electronic states, magnetic ones included. The values in HSE06-D3(BJ), rev-vdW-DF2 and RPBE are such single points on r²SCAN+rVV10's structures, and not those methods' own minima or saddles. RPBE has no dispersion term, so can put a state that dispersion binds, as it does a large adsorbed molecule, far too high.", "search": "Paths were searched with the potential PET-MAD (PET-MAD-S 1.6, learned from r²SCAN without spin), with D3(BJ) added. From 4 choices of reacting atoms it relaxed 99 poses with the bonds half made, tried to climb from 7 of them to saddles, and drove the bonds from 10 other starts, and found 16 paths, repeats included. The choices were of these sorts: the group's H moves to a surface Si atom that is bonded to its site; the group's H moves to a surface Si atom that is three or more bonds from its site. 5 of the lowest paths were then tried in DFT. The record gives one that runs downhill from the gas if there is one, and otherwise the lowest, preferring those without side reactions. Each saddle has a negative curvature in DFT, and was followed down on both sides. A lower path, or another reaction altogether, may exist.", "zero_point_terms": "They are harmonic, from the vibrations of 8 atoms at and around the reacting bonds, with all the others held. Each is for r²SCAN+rVV10's own states, and needn't suit a method whose value is between others. ", "warnings": "The optimiser's points go through the program's interface for dynamics, which can warn of a trajectory's energy whenever the search jumps to an unrelated structure. A real change of electronic state at a given structure shows against its single point, and is then listed as a doubt."}, "known_errors": ["This sort of step missed our check against measurements. Against a barrier that we estimated from the measured lifetime of SiH₃ on Si(001) and an assumed prefactor, with zero-point terms added and the lowest of our mechanisms, r²SCAN+rVV10 was 0.34 eV too low (36% of its size). On the same structures the error was 0.34 eV (37%) in HSE06-D3(BJ), 0.53 eV (56%) in rev-vdW-DF2, 0.40 eV (43%) in RPBE.", "In 94 random steps of this kind, a second search with two to four times the tries found a path more than 0.1 eV lower, or one with no barrier, in 6, where barriers averaged 1.0 eV. Six slower ones hadn't ended, and neither search can find a mechanism that wasn't among its routes.", "On our structures, mostly of non-metals, VASP's single points repeated 133 of r²SCAN+rVV10's barriers to 0.008 eV on average (1% of their mean size), and 159 reaction energies to 0.012 eV (1%). A finer k-mesh moved such values by under 0.01 eV on average (under 1%), and by 0.17 eV at most.", "Energies are electronic ones, extrapolated to no smearing, with no zero-point, thermal or entropy terms and no spin–orbit coupling. They hold for this slab and coverage, and the slab's size wasn't varied for this case."], "doubts": ["Some of these results are doubtful; see the notes after them."], "reacting_bonds": {"site_and_mechanism": "the group's H moves to a surface Si atom that is bonded to its site", "bonds_to_form": ["H147–Si16"], "bonds_to_break": ["Si145–H147"]}, "outcome": "One saddle was found on the path.", "values": [{"quantity": "barrier", "definition": "The energy of the saddle less that of the surface before the step.", "eV": {"r²SCAN+rVV10": 0.93, "HSE06-D3(BJ)": 0.98, "rev-vdW-DF2": 0.84, "RPBE": 0.79}, "agreement": "The slab's 3 methods with dispersion span 0.14 eV, or 15% of r²SCAN+rVV10's value.", "zero_point_term_to_add_eV": {"r²SCAN+rVV10": -0.05}}, {"quantity": "reverse barrier", "definition": "The energy of the saddle less that of the path's end.", "eV": {"r²SCAN+rVV10": 0.85, "HSE06-D3(BJ)": 0.86, "rev-vdW-DF2": 0.74, "RPBE": 0.72}, "agreement": "The slab's 3 methods with dispersion span 0.12 eV, or 14% of r²SCAN+rVV10's value.", "zero_point_term_to_add_eV": {"r²SCAN+rVV10": -0.02}}, {"quantity": "reaction energy", "definition": "The energy of the path's end less that of the surface before the step. It's negative where the step releases energy. The product is the minimum in which this path ends, and may not be the lowest.", "eV": {"r²SCAN+rVV10": 0.09, "HSE06-D3(BJ)": 0.12, "rev-vdW-DF2": 0.1, "RPBE": 0.07}, "agreement": "The slab's 3 methods with dispersion agree on the sign, and span 0.03 eV. RPBE, without dispersion, has the same sign as r²SCAN+rVV10.", "zero_point_term_to_add_eV": {"r²SCAN+rVV10": -0.02}}, {"quantity": "reaction energy to the lowest product found", "definition": "The same equation's energy, to the lowest product of a separate search over sites and conformers, which a learned potential proposed and DFT relaxed. No path to that product was calculated. This case's series take this value. Its route or site, before it relaxed: the group's H moves to a surface Si atom that is bonded to its site. In it Si16 is bonded to H147, Si28, Si32 and Si15; Si145 is bonded to H146, Si15, Si11 and Si27; H147 is bonded to Si16.", "eV": {"r²SCAN+rVV10": -0.33, "HSE06-D3(BJ)": -0.25, "rev-vdW-DF2": -0.3, "RPBE": -0.23}, "agreement": "The slab's 3 methods with dispersion agree on the sign, and span 0.08 eV, or 24% of r²SCAN+rVV10's value. RPBE, without dispersion, has the same sign as r²SCAN+rVV10."}], "rate_constants": {"about": "log₁₀ of rates in s⁻¹ over one saddle at one site, by harmonic transition-state theory. Each takes its method's energies, and r²SCAN+rVV10's quantum vibrations of the atoms that the zero-point terms cover, with those under 50 cm⁻¹ raised to that. The spread is that of the methods with dispersion. It isn't the whole error, since tunnelling, other paths, anharmonic motion and the other atoms' entropy are left out. None is given where a barrier is too low for the theory, or from a molecule that the method binds by under 3kT. They haven't been checked against measurements, and aren't rates of growth or etching.", "tables": [{"of": "From the surface before the step over the saddle. ", "rates": [{"celsius": 400, "log10_per_second": {"r²SCAN+rVV10": 6.2, "HSE06-D3(BJ)": 5.9, "rev-vdW-DF2": 6.9, "RPBE": 7.3}, "spread_in_decades": 1.0}, {"celsius": 600, "log10_per_second": {"r²SCAN+rVV10": 7.8, "HSE06-D3(BJ)": 7.5, "rev-vdW-DF2": 8.3, "RPBE": 8.6}, "spread_in_decades": 0.8}, {"celsius": 800, "log10_per_second": {"r²SCAN+rVV10": 8.8, "HSE06-D3(BJ)": 8.6, "rev-vdW-DF2": 9.2, "RPBE": 9.4}, "spread_in_decades": 0.6}, {"celsius": 1000, "log10_per_second": {"r²SCAN+rVV10": 9.5, "HSE06-D3(BJ)": 9.3, "rev-vdW-DF2": 9.8, "RPBE": 10.0}, "spread_in_decades": 0.5}]}, {"of": "Backwards from the path's end over the saddle. ", "rates": [{"celsius": 400, "log10_per_second": {"r²SCAN+rVV10": 6.5, "HSE06-D3(BJ)": 6.5, "rev-vdW-DF2": 7.4, "RPBE": 7.5}, "spread_in_decades": 0.9}, {"celsius": 600, "log10_per_second": {"r²SCAN+rVV10": 8.0, "HSE06-D3(BJ)": 7.9, "rev-vdW-DF2": 8.6, "RPBE": 8.7}, "spread_in_decades": 0.7}, {"celsius": 800, "log10_per_second": {"r²SCAN+rVV10": 8.9, "HSE06-D3(BJ)": 8.8, "rev-vdW-DF2": 9.4, "RPBE": 9.4}, "spread_in_decades": 0.6}, {"celsius": 1000, "log10_per_second": {"r²SCAN+rVV10": 9.5, "HSE06-D3(BJ)": 9.5, "rev-vdW-DF2": 9.9, "RPBE": 10.0}, "spread_in_decades": 0.4}]}]}, "notes": ["HSE06-D3(BJ)'s values are less sure, since the program warned of the surface before the step, the saddle and the path's end (dispersion reference change)."], "states": {"about": "All of these are r²SCAN+rVV10's, unless a key names another method. An atom's number is its place in the cell, and a bonded neighbour is any atom within about 1.3 times the sum of the covalent radii, which at a saddle can be a mere contact. Energies count from the surface before the step, with any arriving gas far away. An imaginary wavenumber is from DFT's curvature along a direction that the optimiser's model gave, so its size is a lower limit. Stiff vibrations are the harmonic ones above 1300 cm⁻¹, of the atoms around the reacting bonds alone. Bader's charges are left out where their basins were doubtful, and on a slab with covalent bonds between like atoms, where their signs can mislead. Löwdin's are on another scale, and are too positive by the electrons that their orbitals miss, as their mean shows. Atoms' moments are Hirshfeld's. A slab's gap and edges are those of the whole thin slab at its k-points, surface states and underside included, so they aren't the material's own. Those points omit Γ, so they can overstate even the slab's gap, and serve only to compare states. The dipole is the whole cell's, and is positive where its positive end is on top.", "in_order": [{"state": "the surface before the step", "is": "a minimum", "energy_eV": 0.0, "lengths_Å": {"H147–Si16": 4.66, "Si145–H147": 1.49}, "stiff_vibrations_per_cm": [2147, 2174], "bonded_neighbours_Å": {"Si16": "Si28 2.34, Si32 2.35, Si15 2.39", "Si145": "H147 1.49, H146 1.49, Si11 2.42, Si15 2.42", "H147": "Si145 1.49"}, "loewdin_charges_e": {"Si16": 0.05, "Si145": 0.34, "H147": -0.05, "mean of all atoms": 0.04}, "moments_muB": {"cell": 1.0, "Si16": 0.56}, "gap_eV": {"r²SCAN+rVV10": 0.39, "HSE06-D3(BJ)": 0.71}, "band_edges_from_the_vacuum_eV": {"r²SCAN+rVV10": {"highest_filled": -5.08, "lowest_empty": -4.69}, "HSE06-D3(BJ)": {"highest_filled": -5.2, "lowest_empty": -4.49}}, "dipole_e_Å": -0.29}, {"state": "the path's start", "is": "a minimum", "energy_eV": 0.0, "lengths_Å": {"H147–Si16": 4.65, "Si145–H147": 1.49}}, {"state": "the saddle", "is": "a saddle", "energy_eV": 0.93, "lengths_Å": {"H147–Si16": 2.28, "Si145–H147": 1.55}, "angles_deg": {"Si145–H147–Si16": 100}, "imaginary_wavenumber_per_cm": 203, "stiff_vibrations_per_cm": [1818, 2164], "bonded_neighbours_Å": {"Si16": "Si28 2.33, Si32 2.33, Si15 2.36", "Si145": "H146 1.49, H147 1.55, Si15 2.34, Si11 2.41", "H147": "Si145 1.55"}, "loewdin_charges_e": {"Si16": 0.26, "Si145": 0.33, "H147": -0.07, "mean of all atoms": 0.04}, "moments_muB": {"cell": 1.0, "Si11": 0.51}, "gap_eV": {"r²SCAN+rVV10": 0.46, "HSE06-D3(BJ)": 0.8}, "dipole_e_Å": -0.21, "other_bonds_since_the_reactants": "Si11–P23 parted"}, {"state": "the path's end", "is": "a minimum", "energy_eV": 0.09, "lengths_Å": {"H147–Si16": 1.49, "Si145–H147": 4.13}, "stiff_vibrations_per_cm": [2115, 2160], "bonded_neighbours_Å": {"Si16": "H147 1.49, Si28 2.35, Si32 2.37, Si15 2.42", "Si145": "H146 1.50, Si15 2.38, Si11 2.39", "H147": "Si16 1.49"}, "loewdin_charges_e": {"Si16": 0.16, "Si145": 0.2, "H147": -0.04, "mean of all atoms": 0.04}, "moments_muB": {"cell": 1.0, "Si145": 0.64}, "gap_eV": {"r²SCAN+rVV10": 0.53, "HSE06-D3(BJ)": 0.89}, "dipole_e_Å": -0.3}]}, "structures": {"about": "Positions in Å of the reacting groups and the atoms that hold them, with the vacuum along +z. The slab is periodic in its plane, so two bonded atoms may be printed a cell apart. The minima and saddles are r²SCAN+rVV10's.", "the path's start": "Si11 8.50 7.89 14.88; Si15 8.42 11.26 14.99; Si16 10.79 11.44 14.88; Si28 11.43 9.50 13.74; Si32 11.40 13.47 13.84; Si145 7.57 9.50 16.43; H146 6.09 9.54 16.23; H147 7.85 9.48 17.89", "the saddle": "Si11 8.81 8.33 15.45; Si15 8.38 11.56 14.88; Si16 10.71 11.54 14.55; Si28 11.47 9.50 13.73; Si32 11.45 13.63 13.81; Si145 9.11 10.34 16.74; H146 8.70 10.61 18.15; H147 10.62 10.70 16.67", "the path's end": "Si11 8.51 7.89 14.87; Si15 8.42 11.27 14.99; Si16 10.83 11.45 14.97; Si28 11.40 9.52 13.76; Si32 11.38 13.46 13.84; Si145 7.66 9.51 16.41; H146 7.88 9.49 17.89; H147 11.33 11.41 16.37"}, "notes_on_the_results": {"doubts": ["The program warned of the lowest product in HSE06-D3(BJ) (dispersion reference change)."]}, "run_times": ["relaxations with the learned potential PET-MAD and D3(BJ) (147 atoms): 55 s on 8 vCPUs (Intel Xeon).", "r²SCAN+rVV10 relaxation in our DFT code, with the learned potential PET-MAD choosing the steps, 11 runs (147 to 149 atoms): 229 to 1,970 s each on 16 vCPUs (AMD EPYC, Intel Xeon).", "r²SCAN+rVV10 single point in our DFT code, with a search for lower electronic states, 12 runs (147 atoms): 157 to 981 s each on 16 vCPUs (AMD EPYC, Intel Xeon).", "search for the step's paths with the learned potential PET-MAD and D3(BJ) (147 atoms): 720 s on 16 vCPUs (Intel Xeon).", "r²SCAN+rVV10 search for saddles and their ends in our DFT code, with the learned potential PET-MAD choosing the steps (147 atoms): 6,010 s on 16 vCPUs (AMD EPYC).", "rev-vdW-DF2 single point in our DFT code, with a search for lower electronic states, 2 runs (147 atoms): 129 to 254 s each on 16 vCPUs (AMD EPYC, AMD EPYC 9755).", "RPBE single point in our DFT code, with a search for lower electronic states, 2 runs (147 atoms): 100 to 183 s each on 16 vCPUs (AMD EPYC, Intel Xeon).", "HSE06-D3(BJ) single point in our DFT code, with a search for lower electronic states (147 atoms): 21 s on one H200.", "rev-vdW-DF2 single points on 2 structures in our DFT code, with a search for lower electronic states (147 atoms): 252 s on 16 vCPUs (AMD EPYC).", "RPBE single points on 2 structures in our DFT code, with a search for lower electronic states (147 atoms): 169 s on 16 vCPUs (AMD EPYC).", "HSE06-D3(BJ) single points on 2 structures in our DFT code, with a search for lower electronic states (147 atoms): 45 s on one H200.", "r²SCAN+rVV10 force constants by finite differences in our DFT code, 3 runs (147 atoms): 1,329 to 1,414 s each on 16 vCPUs (AMD EPYC).", "search for the lowest product with the learned potential PET-MAD and D3(BJ) (147 atoms): 506 s on 16 vCPUs (AMD EPYC).", "HSE06-D3(BJ) single point in our DFT code, with a search for lower electronic states (147 atoms): 1,129 s on 16 vCPUs (Intel Xeon)."]}